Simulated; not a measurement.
{"formula": "Ca2Rh4GeAs3", "space_group": "P-4m2", "property": "orbital make-up of the electronic states", "method": {"name": "r²SCAN, with Löwdin's projections of the states", "program": "our DFT code", "known_error": "In our tests on 61 crystals, our DFT code and VASP agreed within 0.05 eV on a centre and 1 point on a share nine times in ten, but another choice of orbitals often changes a share by 10 to 60% of itself, and typically moves a centre by 0.1 eV, or by 0.3 for an early metal's d and 0.7 for a metal's p."}, "notes": ["Our DFT code projects the states on free atoms' orbitals, made orthogonal by Löwdin's method, and our own script averages over energy, so counts and shares are approximate.", "A shell's centre is the mean energy of the middle 80% of its filled states, over all its element's atoms, and its marks are the means around their 10% and 90% points. Its count includes its share of the bonds, so a formally empty shell has one too.", "Energies are from the Fermi level, and states are counted down to −12 eV, or −17 for Ge 4s, Ge 4p, As 4s and As 4p. A shell may have gaps between its marks, so its centre is a mean and needn't be a level. Weight in a distant band can pull a mark far out, and the centre too.", "Densities of states are of both spins, and are converged to about 5%, except beside narrow peaks and in dips. Those at the Fermi level are averaged over about 0.1 eV, so beside a steep edge they take in its tail.", "The rest of the states lies in shells that aren't named, such as most elements' outer s, or in no orbital, as between the atoms. Most metals' empty p shells aren't projected on, so their neighbours' counts and shares take in part of that weight.", "The empty d shell of Ca is projected on for the shares, and not for the counts.", "The d shell of Ca is wide enough to take in part of the neighbours' states, so its weight at the Fermi level can be too high."], "structure": {"cell": {"a": 4.171, "c": 10.195}, "sites": [["Ca", "2g", 0, 0.5, 0.2539], ["Rh", "1a", 0, 0, 0], ["Rh", "1b", 0.5, 0.5, 0], ["Rh", "2g", 0, 0.5, 0.6272], ["Ge", "1c", 0.5, 0.5, 0.5], ["As", "1d", 0, 0, 0.5], ["As", "2g", 0, 0.5, 0.8649]], "relaxed_in": "r²SCAN", "starting_structure": "a calculated one from the Alexandria database"}, "values": {"filled_shells": {"Rh 4d": {"electrons_per_atom": 8.4, "centre_eV": -2.98, "lower_mark_eV": -5.2, "upper_mark_eV": -1.2}, "Ge 4s": {"electrons_per_atom": 1.5, "centre_eV": -9.22, "lower_mark_eV": -11.1, "upper_mark_eV": -3.7}, "Ge 4p": {"electrons_per_atom": 2.9, "centre_eV": -3.74, "lower_mark_eV": null, "upper_mark_eV": -0.6}, "As 4s": {"electrons_per_atom": 1.6, "centre_eV": -12.13, "lower_mark_eV": -12.8, "upper_mark_eV": -7.0}, "As 4p": {"electrons_per_atom": 3.7, "centre_eV": -4.41, "lower_mark_eV": -6.1, "upper_mark_eV": -0.9}}, "states_at_the_fermi_level_per_eV_per_atom": 0.4, "mean_states_per_eV_per_atom_in_ranges_from_the_fermi_level": {"−1.5 to 0 eV": 0.51, "−0.3 to 0 eV": 0.47, "0 to 0.3 eV": 0.48, "0 to 1.5 eV": 0.44}, "shares_at_the_fermi_level_percent": {"Rh 4d": 47, "As 4p": 22, "Ca 3d": 13, "Ge 4p": 9, "As 4s": 2, "Ge 4s": 1, "the rest": 6}, "states_at_the_fermi_level_per_eV_per_atom_of_its_element": {"Ca 3d": 0.26, "Rh 4d": 0.47, "Ge 4s": 0.042, "Ge 4p": 0.35, "As 4s": 0.02, "As 4p": 0.3}}, "ground_state": {"method": "r²SCAN", "program": "our DFT code", "energy_above_hull_meV_per_atom": 46, "magnetic_order": "none"}, "notes_on_the_results": {"notes": ["Part of Ge 4p lies far down, among the s bands, which pull its lower mark down to −7.6 eV, so that isn't given as a value.", "Within 1.5 eV of the Fermi level the density of states, per eV and atom and averaged over about 0.1 eV, is highest (0.74) at +0.40 eV. Within 1.5 eV of the Fermi level it is lowest (0.23) at +1.15 eV."]}, "run_times": {"this_property": ["Our DFT code, r²SCAN single point with density of states, 2 runs (10 atoms, 324 k-points, 1,792-point k-mesh for the density of states): 22 to 30 s each on 16 vCPUs (AMD EPYC).", "Of these, the runs added for the analysis of the shells (methods run: r²SCAN) used 5.9 vCPU-minutes.", "Of these, the runs added for the analysis of the Fermi level (methods run: r²SCAN) used 8.0 vCPU-minutes.", "A calculation may also rest on runs that weren't added for it."]}}